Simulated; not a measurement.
{"formula": "HfNiSi3", "space_group": "Cmmm", "property": "relaxed structure and formation energy", "method": {"name": "r²SCAN", "program": "dft", "known_error": "On alloys and other crystals with few anions or none in our tests, it missed measured formation enthalpies by 0.05 eV per atom and volumes by 1.5% on average. Its competing phases and elements may have used any of our builds. Put on one zero, their energies agreed within 0.13 meV per atom in nine of ten, but about one magnetic run in fifty ended in another state."}, "notes": ["A learned potential took the relaxation's first steps, and DFT finished it. No distortion of lower symmetry was looked for, except any that an order of spins or orbitals brings, so the crystal may be unstable against one.", "The values with spin–orbit coupling rest on a further run, with no atom moved. All the others leave it out.", "The hull is built from a list of measured and predicted phases of these elements, in the same method. Most of those were relaxed by a learned potential and then loosely by DFT, which in a few left the potential's cell as it was.", "In our tests the cohesive energies of 22 transition metals missed by 0.4 eV per atom on average, and a compound carries its elements' errors in proportion.", "The states at the Fermi level are averaged over about 0.1 eV.", "A label such as Si1 counts that element's sites, in the structure's order.", "The formation energy is relative to hcp Hf, ferromagnetic fcc Ni and diamond Si."], "structure": {"cell": {"a": 3.881, "b": 20.125, "c": 3.762}, "sites": [["Hf", "4i", 0, 0.1731, 0], ["Ni", "4j", 0, 0.3864, 0.5], ["Si", "4i", 0, 0.4422, 0], ["Si", "4j", 0, 0.0584, 0.5], ["Si", "4j", 0, 0.2797, 0.5]], "relaxed_in": "r²SCAN", "before_relaxation": {"source": "a calculated one from the Open Quantum Materials Database", "space_group": "Cmmm", "cell": {"a": 3.894, "b": 20.265, "c": 3.774}, "sites": [["Hf", "4i", 0, 0.1731, 0], ["Ni", "4j", 0, 0.3862, 0.5], ["Si", "4i", 0, 0.4425, 0], ["Si", "4j", 0, 0.058, 0.5], ["Si", "4j", 0, 0.2795, 0.5]]}}, "values": {"formation_energy_eV_per_atom": -0.537, "energy_above_hull_meV_per_atom": 31, "cohesive_energy_eV_per_atom": 5.54, "band_gap_eV": 0.0, "states_at_fermi_level_per_eV_per_atom": 0.18, "unenhanced_sommerfeld_coefficient_mJ_per_K2_per_mol_of_atoms": 0.42, "density_g_per_cm3": 7.27, "volume_Å3_per_atom": 14.69, "magnetic_order": "none", "formation_energy_with_spin_orbit_eV_per_atom": -0.534, "band_gap_with_spin_orbit_eV": 0.0, "states_at_fermi_level_with_spin_orbit_per_eV_per_atom": 0.18, "dimensions_of_bonding": 3, "is_polar": false, "nearest_neighbours_Å": {"Ni–Si": 2.15, "Hf–Si": 2.85}, "neighbours": {"Hf": "10 Si at 2.85 to 3.02 Å, 4 Ni at 2.96 Å and 4 Hf (2 at 3.65 and 2 at 3.76 Å)", "Ni": "5 Si (1 at 2.15, 2 at 2.19 and 2 at 2.24 Å) and 4 Hf at 2.96 Å", "Si1": "2 Ni at 2.19 Å, 1 Si at 2.33 Å and 2 Hf at 3.02 Å [4 more Si at 2.70 Å]", "Si2": "2 Ni at 2.24 Å, 1 Si at 2.35 Å and 2 Hf at 2.98 Å [4 more Si at 2.70 Å]", "Si3": "1 Ni at 2.15 Å, 2 Si at 2.28 Å and 6 Hf (2 at 2.85 and 4 at 2.86 Å)"}, "shortest_distances_of_other_pairs_Å": {"Ni–Ni": 3.76}, "lowest_mixture_of_other_formulas": [{"formula": "Hf2Ni3Si4", "space_group": "Cmce", "share_of_atoms": 0.6, "formation_energy_eV_per_atom": -0.758, "structure_is_from": "the Materials Project"}, {"formula": "Si", "share_of_atoms": 0.267}, {"formula": "HfSi", "space_group": "Pnma", "share_of_atoms": 0.133, "formation_energy_eV_per_atom": -0.857, "structure_is_from": "the Materials Project"}], "energy_above_that_mixture_meV_per_atom": 31}, "notes_on_the_results": {"notes": ["Another structure of this formula, one from Alexandria in space group P2/m, is level with the crystal, and has nearly the same volume.", "No lower state came from starting with parallel spins.", "Its electrons could fill whole bands, but these overlap the next by at least 1.68 eV."]}, "run_times": {"relaxation_and_ground_state": ["The learned potential PET-OMat, first guess at the structure, which DFT may not use (10 atoms): 10 s on 4 vCPUs (AMD EPYC).", "r²SCAN single point, 5 runs (10 atoms): from 17 s (270 k-points, light settings) to 35 s (640 k-points) on 4 vCPUs (Intel Xeon), summing to 2.1 min.", "r²SCAN relaxation, 2 runs (10 atoms): 8 s (240 k-points, 5 steps) and 20 s (640 k-points, 4 steps) on 16 vCPUs.", "r²SCAN single point with band energies (10 atoms, 280 k-points, bands at 280 k-points): 17 s on 16 vCPUs (Intel Xeon).", "r²SCAN single point with density of states (10 atoms, 160 k-points, 1,280-point k-mesh for the density of states): 11 s on 16 vCPUs (AMD EPYC).", "r²SCAN+SOC single point with density of states (10 atoms, 160 k-points, 1,280-point k-mesh for the density of states): 45 s on 16 vCPUs (Intel Xeon).", "Together these used 36 vCPU-minutes."]}}